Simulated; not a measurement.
{"formula": "TlClO4", "space_group": "Pnma", "property": "band gap under pressure", "method": {"name": "r²SCAN, from cells of slightly less and more volume with the shape and atoms relaxed, at 0 K", "program": "dft", "known_error": "In our tests of r²SCAN on nine mostly stiff crystals without moments, the gap's dE/d ln V was on average 1.0 eV from the measured one and its dE/dP 7 meV per GPa, though a soft crystal's error per GPa can be many times that."}, "notes": ["The slopes leave out spin–orbit coupling, which can change them.", "The remaining notes are on the crystal's structure and ground state.", "The gap in r²SCAN is typically 20 to 30% too narrow, by our tests.", "With spin–orbit coupling a gap in r²SCAN is usually too narrow, so it needn't be nearer the real one than the gap without."], "caution": "Some of these results are doubtful; see the notes after them.", "values": {"gap_slope_with_pressure_meV_per_GPa": 10.5, "gap_slope_with_log_volume_eV": -0.22, "least_direct_gap_slope_with_log_volume_eV": -1.53, "hydrostatic_bulk_modulus_GPa": 20.8}, "measured": ["Measured: bulk modulus 18 GPa."], "structure": {"cell": {"a": 9.28, "b": 5.77, "c": 7.476}, "sites": [["Tl", "4c", 0.1782, 0.25, 0.1673], ["Cl", "4c", 0.0723, 0.25, 0.6901], ["O", "4c", 0.192, 0.25, 0.5652], ["O", "4c", 0.4369, 0.25, 0.9041], ["O", "8d", 0.0822, 0.045, 0.8035]], "relaxed_in": "r²SCAN", "starting_structure": "a calculated one from the Materials Cloud three-dimensional crystals database, as copied in the data set Massive Atomic Diversity"}, "ground_state": {"method": "r²SCAN", "program": "dft", "energy_above_hull_meV_per_atom": 104, "band_gap_eV": 5.35, "band_gap_with_spin_orbit_eV": 5.07, "magnetic_order": "none"}, "notes_on_the_results": {"notes": ["With 2% less and more volume (steps of 0.02 in ln V), and the shape and atoms relaxed, the pressure changes by +0.44 and −0.39 GPa, which is a bulk modulus of 20.8 GPa. Each 1% of volume changes a by 0.36%, b by 0.26% and c by 0.38%.", "The r²SCAN gap changes by +2 meV when squeezed and by −7 meV when stretched, so dE/d ln V is −0.22 eV and dE/dP is 10.5 meV per GPa. The two sides differ, so that slope is rough.", "The least direct gap changes by +27 meV when squeezed and by −34 meV when stretched, so its dE/d ln V is −1.53 eV and its dE/dP is 73.8 meV per GPa.", "A slope of under 1 eV in the volume is within the method's error, so even its sign is unsure.", "The remaining notes are on the crystal's structure and ground state.", "Learned potentials relaxed some other structures of this formula and put them higher, and DFT didn't calculate them, so one may still be lower."]}, "run_times": {"this_property": ["r²SCAN relaxation in a fixed cell, 8 runs (24 atoms, 96 k-points): from 11 s (1 step) to 42 s (6 steps) on 16 vCPUs (AMD EPYC), summing to 2.7 min.", "r²SCAN single point with band energies, 3 runs (24 atoms, 24 k-points): from 7 s (bands at 28 k-points) to 11 s (bands at 52 k-points) on 16 vCPUs (AMD EPYC), summing to 28 s.", "Together these used 51 vCPU-minutes."]}}